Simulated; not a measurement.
{"series": "Ions by the loss of Cl from TaClX2, in the gas", "what_changes": "the ligand X", "about": "These values are gathered from the members' own records, and the series may have further members that aren't given here. A pair of members is compared in the methods that have both. The methods disagree on it if two put it in opposite orders, each by more than any stated margin, and it's otherwise too close to tell if one is within that margin. Signs are counted likewise. A percentage is null where the mean size is within the margin. Agreement between methods doesn't show that they're right.", "quantities": [{"quantity": "the threshold at 0 K of dissociative attachment, with the electron on what is lost, in eV", "methods_and_checks": ["A threshold is the least energy that an electron has to bring for the parts at rest, with no barrier or resonance calculated, and a negative one means that the step gives out energy. Single points in PySCF, in a triple-zeta basis with diffuse functions (quadruple zeta for CCSD(T)), on ωB97X-D3(BJ) structures, with a shared spin–orbit shift and, unless the value is vertical, zero-point energy. A member may never have been made. Each ion has the lowest form that any start reached. Other isomers weren't searched for, and may lie lower. Thresholds of attachment aren't checked against measurements."], "members": [{"member": "e⁻ + TaH2Cl → TaH2 + Cl⁻ (X = H)", "note": "The doublet of TaH2 lies too close to its quartet to be sure of its spin.", "ωB97M-V": 1.68, "PBE0-D3(BJ)": 1.67, "r²SCAN-D4": 1.7, "B2GP-PLYP-D3(BJ)": 1.8, "CCSD(T)": 1.73}, {"member": "e⁻ + TaClBr2 → TaBr2 + Cl⁻ (X = Br)", "note": "The methods disagree on the spin of TaClBr2: the singlet is lower in ωB97M-V, by up to 0.02 eV. The relaxed TaClBr2 is taken as the triplet in every method. The doublet of TaBr2 lies too close to its quartet to be sure of its spin.", "ωB97M-V": 1.22, "PBE0-D3(BJ)": 1.21, "r²SCAN-D4": 1.25, "B2GP-PLYP-D3(BJ)": 1.26, "CCSD(T)": 1.15}], "agreement": {"margin": 0.05, "all methods": {"on_each_member's_sign": {"agree": 2, "disagree": 0}, "on_each_pair's_order": {"agree": 1, "disagree": 0}}, "PBE0-D3(BJ) against ωB97M-V": {"on_each_member's_sign": {"agree": 2, "disagree": 0}, "on_each_pair's_order": {"agree": 1, "disagree": 0}, "mean_difference": -0.01, "mean_absolute_difference_as_percent_of_the_mean_size": 0.7, "mean_absolute_difference_in_changes_between_members_as_percent_of_their_mean_size": 0.0}, "r²SCAN-D4 against ωB97M-V": {"on_each_member's_sign": {"agree": 2, "disagree": 0}, "on_each_pair's_order": {"agree": 1, "disagree": 0}, "mean_difference": 0.025, "mean_absolute_difference_as_percent_of_the_mean_size": 1.7, "mean_absolute_difference_in_changes_between_members_as_percent_of_their_mean_size": 2.2}, "B2GP-PLYP-D3(BJ) against ωB97M-V": {"on_each_member's_sign": {"agree": 2, "disagree": 0}, "on_each_pair's_order": {"agree": 1, "disagree": 0}, "mean_difference": 0.08, "mean_absolute_difference_as_percent_of_the_mean_size": 5.5, "mean_absolute_difference_in_changes_between_members_as_percent_of_their_mean_size": 17.4}, "CCSD(T) against ωB97M-V": {"on_each_member's_sign": {"agree": 2, "disagree": 0}, "on_each_pair's_order": {"agree": 1, "disagree": 0}, "mean_difference": -0.01, "mean_absolute_difference_as_percent_of_the_mean_size": 4.1, "mean_absolute_difference_in_changes_between_members_as_percent_of_their_mean_size": 26.1}}}, {"quantity": "the threshold at 0 K of dissociative ionisation, in eV", "methods_and_checks": ["A threshold is the least energy that an electron has to bring for the parts at rest, with no barrier or resonance calculated, and a negative one means that the step gives out energy. Single points in PySCF, in a triple-zeta basis with diffuse functions (quadruple zeta for CCSD(T)), on ωB97X-D3(BJ) structures, with a shared spin–orbit shift and, unless the value is vertical, zero-point energy. A member may never have been made. Each ion has the lowest form that any start reached. Other isomers weren't searched for, and may lie lower. The check that follows covers only the members that are marked as within it. On 16 measured thresholds of dissociative ionisation (of halomethanes, three hydrides and three carbonyls), ωB97M-V is off by a mean of 0.25 eV (2.1%), which passes the limit of 3% that was set beforehand, as do its trends."], "members": [{"member": "e⁻ + TaH2Cl → TaH2⁺ + Cl + 2 e⁻ (X = H)", "ωB97M-V": 12.61, "PBE0-D3(BJ)": 12.65, "r²SCAN-D4": 12.75, "B2GP-PLYP-D3(BJ)": 12.6, "CCSD(T)": 12.6}, {"member": "e⁻ + TaClBr2 → TaBr2⁺ + Cl + 2 e⁻ (X = Br)", "note": "The methods disagree on the spin of TaClBr2: the singlet is lower in ωB97M-V, by up to 0.02 eV. The relaxed TaClBr2 is taken as the triplet in every method.", "ωB97M-V": 12.39, "PBE0-D3(BJ)": 12.31, "r²SCAN-D4": 12.34, "B2GP-PLYP-D3(BJ)": 12.27, "CCSD(T)": 12.33}], "agreement": {"margin": 0.05, "all methods": {"on_each_member's_sign": {"agree": 2, "disagree": 0}, "on_each_pair's_order": {"agree": 1, "disagree": 0}}, "PBE0-D3(BJ) against ωB97M-V": {"on_each_member's_sign": {"agree": 2, "disagree": 0}, "on_each_pair's_order": {"agree": 1, "disagree": 0}, "mean_difference": -0.02, "mean_absolute_difference_as_percent_of_the_mean_size": 0.5, "mean_absolute_difference_in_changes_between_members_as_percent_of_their_mean_size": 54.5}, "r²SCAN-D4 against ωB97M-V": {"on_each_member's_sign": {"agree": 2, "disagree": 0}, "on_each_pair's_order": {"agree": 1, "disagree": 0}, "mean_difference": 0.045, "mean_absolute_difference_as_percent_of_the_mean_size": 0.8, "mean_absolute_difference_in_changes_between_members_as_percent_of_their_mean_size": 86.4}, "B2GP-PLYP-D3(BJ) against ωB97M-V": {"on_each_member's_sign": {"agree": 2, "disagree": 0}, "on_each_pair's_order": {"agree": 1, "disagree": 0}, "mean_difference": -0.065, "mean_absolute_difference_as_percent_of_the_mean_size": 0.5, "mean_absolute_difference_in_changes_between_members_as_percent_of_their_mean_size": 50.0}, "CCSD(T) against ωB97M-V": {"on_each_member's_sign": {"agree": 2, "disagree": 0}, "on_each_pair's_order": {"agree": 1, "disagree": 0}, "mean_difference": -0.035, "mean_absolute_difference_as_percent_of_the_mean_size": 0.3, "mean_absolute_difference_in_changes_between_members_as_percent_of_their_mean_size": 22.7}}}, {"quantity": "the threshold at 0 K of dissociative attachment, with the electron on what remains, in eV", "methods_and_checks": ["A threshold is the least energy that an electron has to bring for the parts at rest, with no barrier or resonance calculated, and a negative one means that the step gives out energy. Single points in PySCF, in a triple-zeta basis with diffuse functions (quadruple zeta for CCSD(T)), on ωB97X-D3(BJ) structures, with a shared spin–orbit shift and, unless the value is vertical, zero-point energy. A member may never have been made. Each ion has the lowest form that any start reached. Other isomers weren't searched for, and may lie lower. Thresholds of attachment aren't checked against measurements."], "members": [{"member": "e⁻ + TaH2Cl → TaH2⁻ + Cl (X = H)", "note": "The methods disagree on the spin of TaH2⁻: the quintet is lower in PBE0-D3(BJ) and r²SCAN-D4, by up to 0.20 eV. The relaxed TaH2⁻ is taken as the triplet in every method. In the reference determinant of B2GP-PLYP-D3(BJ), TaH2⁻ is a mixture of spins (⟨S²⟩ is 2.36, against 2.00 for a pure triplet), which makes B2GP-PLYP-D3(BJ) less sure.", "ωB97M-V": 4.36, "PBE0-D3(BJ)": 4.39, "r²SCAN-D4": 4.5, "B2GP-PLYP-D3(BJ)": 4.49, "CCSD(T)": 4.19}, {"member": "e⁻ + TaClBr2 → TaBr2⁻ + Cl (X = Br)", "note": "The methods disagree on the spin of TaClBr2: the singlet is lower in ωB97M-V, by up to 0.02 eV. The relaxed TaClBr2 is taken as the triplet in every method. The methods disagree on the spin of TaBr2⁻: the singlet is lower in r²SCAN-D4, by up to 0.07 eV. The relaxed TaBr2⁻ is taken as the triplet in every method.", "ωB97M-V": 2.92, "PBE0-D3(BJ)": 3.21, "r²SCAN-D4": 3.43, "B2GP-PLYP-D3(BJ)": 3.04, "CCSD(T)": 2.89}], "agreement": {"margin": 0.05, "all methods": {"on_each_member's_sign": {"agree": 2, "disagree": 0}, "on_each_pair's_order": {"agree": 1, "disagree": 0}}, "PBE0-D3(BJ) against ωB97M-V": {"on_each_member's_sign": {"agree": 2, "disagree": 0}, "on_each_pair's_order": {"agree": 1, "disagree": 0}, "mean_difference": 0.16, "mean_absolute_difference_as_percent_of_the_mean_size": 4.4, "mean_absolute_difference_in_changes_between_members_as_percent_of_their_mean_size": 18.1}, "r²SCAN-D4 against ωB97M-V": {"on_each_member's_sign": {"agree": 2, "disagree": 0}, "on_each_pair's_order": {"agree": 1, "disagree": 0}, "mean_difference": 0.325, "mean_absolute_difference_as_percent_of_the_mean_size": 8.9, "mean_absolute_difference_in_changes_between_members_as_percent_of_their_mean_size": 25.7}, "B2GP-PLYP-D3(BJ) against ωB97M-V": {"on_each_member's_sign": {"agree": 2, "disagree": 0}, "on_each_pair's_order": {"agree": 1, "disagree": 0}, "mean_difference": 0.125, "mean_absolute_difference_as_percent_of_the_mean_size": 3.4, "mean_absolute_difference_in_changes_between_members_as_percent_of_their_mean_size": 0.7}, "CCSD(T) against ωB97M-V": {"on_each_member's_sign": {"agree": 2, "disagree": 0}, "on_each_pair's_order": {"agree": 1, "disagree": 0}, "mean_difference": -0.1, "mean_absolute_difference_as_percent_of_the_mean_size": 2.7, "mean_absolute_difference_in_changes_between_members_as_percent_of_their_mean_size": 9.7}}}]}